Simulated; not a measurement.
{"formula": "BaPd4Bi12", "space_group": "Im-3", "property": "orbital make-up of the electronic states", "method": {"name": "r²SCAN+rVV10, with Löwdin's projections of the states", "program": "our DFT code", "known_error": "In our tests on 61 crystals, our DFT code and VASP agreed within 0.05 eV on a centre and 1 point on a share nine times in ten, but another choice of orbitals often changes a share by 10 to 60% of itself, and typically moves a centre by 0.1 eV, or by 0.3 for an early metal's d and 0.7 for a metal's p."}, "notes": ["Our DFT code projects the states on free atoms' orbitals, made orthogonal by Löwdin's method, and our own script averages over energy, so counts and shares are approximate.", "A shell's centre is the mean energy of the middle 80% of its filled states, over all its element's atoms, and its marks are the means around their 10% and 90% points. Its count includes its share of the bonds, so a formally empty shell has one too.", "Energies are from the Fermi level, and states are counted down to −12 eV, or −17 for Ba 5p, Bi 6s and Bi 6p. A shell may have gaps between its marks, so its centre is a mean and needn't be a level. Weight in a distant band can pull a mark far out, and the centre too.", "Densities of states are of both spins, and are converged to about 5%, except beside narrow peaks and in dips. Those at the Fermi level are averaged over about 0.1 eV, so beside a steep edge they take in its tail.", "The rest of the states lies in shells that aren't named, such as most elements' outer s, or in no orbital, as between the atoms. Most metals' empty p shells aren't projected on, so their neighbours' counts and shares take in part of that weight.", "The empty d shell of Ba is projected on for the shares, and not for the counts.", "The d shell of Ba is wide enough to take in part of the neighbours' states, so its weight at the Fermi level can be too high.", "These states are calculated without spin–orbit coupling, which would split Ba 5p and Bi 6p."], "structure": {"cell": {"a": 9.919}, "sites": [["Ba", "2a", 0, 0, 0], ["Pd", "8c", 0.25, 0.25, 0.25], ["Bi", "24g", 0, 0.1601, 0.3417]], "relaxed_in": "r²SCAN+rVV10", "starting_structure": "a calculated one from the Alexandria database"}, "values": {"filled_shells": {"Ba 5p": {"electrons_per_atom": 6.0, "centre_eV": -14.45, "lower_mark_eV": -14.5, "upper_mark_eV": -14.0}, "Pd 4d": {"electrons_per_atom": 9.3, "centre_eV": -3.48, "lower_mark_eV": -4.6, "upper_mark_eV": -2.1}, "Bi 6s": {"electrons_per_atom": 1.9, "centre_eV": -11.03, "lower_mark_eV": -12.5, "upper_mark_eV": -6.2}, "Bi 6p": {"electrons_per_atom": 3.2, "centre_eV": -2.89, "lower_mark_eV": -6.1, "upper_mark_eV": -0.8}}, "states_at_the_fermi_level_per_eV_per_atom": 0.57, "mean_states_per_eV_per_atom_in_ranges_from_the_fermi_level": {"−1.5 to 0 eV": 0.48, "−0.3 to 0 eV": 0.56, "0 to 0.3 eV": 0.47, "0 to 1.5 eV": 0.47}, "shares_at_the_fermi_level_percent": {"Bi 6p": 66, "Pd 4d": 14, "Bi 6s": 10, "Ba 5d": 4, "the rest": 5}, "states_at_the_fermi_level_per_eV_per_atom_of_its_element": {"Ba 5d": 0.4, "Pd 4d": 0.35, "Bi 6s": 0.079, "Bi 6p": 0.54}}, "ground_state": {"method": "r²SCAN+rVV10", "program": "our DFT code", "energy_above_hull_meV_per_atom": 6, "magnetic_order": "none"}, "notes_on_the_results": {"notes": ["Within 1.5 eV of the Fermi level the density of states, per eV and atom and averaged over about 0.1 eV, is highest (0.75) at −1.35 eV. Within 1.5 eV of the Fermi level it is lowest (0.30) at −0.95 eV."]}, "run_times": {"this_property": ["Our DFT code, r²SCAN+rVV10 single point with density of states, 2 runs (17 atoms, 5×5×5 k-mesh, 10×10×10 k-mesh for the density of states): 34 to 37 s each on 16 vCPUs (AMD EPYC).", "Of these, the runs added for the analysis of the shells (methods run: r²SCAN+rVV10) used 9.9 vCPU-minutes.", "Of these, the runs added for the analysis of the Fermi level (methods run: r²SCAN+rVV10) used 9.1 vCPU-minutes.", "A calculation may also rest on runs that weren't added for it."]}}